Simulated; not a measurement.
{"material": "amorphous Si₆₆Ca₂₂Y₁₂ oxide", "family": "silicate glasses and oxynitrides", "design": {"base": "Si", "second": "Ca", "second_percent": 22, "third": "Y", "third_percent": 12, "fourth": null, "fourth_percent": 0, "nitrogen": 0}, "nominal_atomic_percent": {"Ca": 8.09, "O": 63.24, "Si": 24.26, "Y": 4.41}, "method": "One cell of this glass, which learned potentials quenched from the melt and DFT then relaxed. One cell's values scatter about the glass's. Springs kept the hot anions from pairing. So fast a quench leaves more disorder than a real glass has, and the composition may really crystallise or unmix. VASP then calculated the cells in r²SCAN+rVV10 at one k-point, without spin. A cell counts as relaxed if no force is over 0.15 eV/Å. A learned potential proposes how the ions follow a strain or a field, and directions in which it slides are pinned. That can leave one cell's modulus a fifth too high. The moduli are Voigt's averages, an upper bound. Neighbours are counted within 1.32 times the cation's usual distance to its three nearest anions, and their means are over the cations. The mean bond length averages each kind of bond's median. The formation energy is from the elements' crystals and molecules, whose runs had their own cutoff and k-meshes, with no correction. The electrons' responses are plain r²SCAN's. The spectrum is of independent electrons on a finer mesh, with the empty bands raised by HSE06's shift. Tauc's line is fitted where α is 30,000 to 200,000 per cm, and no gap is given where it ends well below the cells' lowest transitions. The index is at 633 nm, from ε∞ in a finite field, with that spectrum's dispersion.", "check_against_measurements": {"summary": "Against measurements on dense films and bulk glasses of oxides and oxynitrides, this method's mean error, and its root-mean-square error in a change, were: density 1% low and 5% (45 cases); Young's modulus 18% low and 21% (29 cases); index 1% high and 3% (34 cases); dielectric constant κ 3% low and 37% (76 cases); Tauc gap 13% low and 23% (31 cases, and 1 with no value). Over amorphous materials of all sorts, they were 1% high and 2% for 50 bond lengths, and 1% high and 13% for 53 coordination numbers. No formation energy or thermal conductivity was compared.", "properties": {"density": {"bar": "met", "least_change_taken_as_resolved": "12%"}, "Young's modulus": {"bar": "missed, with an error in a change of 21% (23% among films), against a bar of 11% and 64% for predicting no change", "least_change_taken_as_resolved": "26%"}, "refractive index": {"bar": "missed, with an error in a change of 4.1% among films, against a bar of 3.5% and 19% for predicting no change", "least_change_taken_as_resolved": "7%"}, "dielectric constant κ": {"bar": "missed, with an error in a change of 37% (45% among films), against a bar of 15% and 90% for predicting no change", "least_change_taken_as_resolved": "57%"}, "Tauc gap": {"bar": "missed, with an error in a change of 23%, against a bar of 9% and 39% for predicting no change", "least_change_taken_as_resolved": "26%"}, "mean bond length": {"bar": "missed, with an error in a change of 2.7% among films, against a bar of 2% and 22% for predicting no change", "least_change_taken_as_resolved": "4%"}, "mean coordination number": {"bar": "missed, with an error in a change of 13% (15% among films), against a bar of 10% and 69% for predicting no change", "least_change_taken_as_resolved": "17%"}}}, "atoms_in_the_cell": {"Ca": 8, "O": 65, "Si": 24, "Y": 6}, "density_g_per_cm3": 2.935, "youngs_modulus_gpa": 75.257, "mean_coordination": 4.737, "mean_bond_length_angstrom": 1.961, "formation_energy_ev_per_atom": -3.208, "static_dielectric_constant": 7.373, "refractive_index": 1.614, "tauc_gap_ev": 6.633, "bulk_modulus_gpa": 55.391, "shear_modulus_gpa": 29.546, "electronic_dielectric_constant": 2.564, "hse06_gap_between_levels_at_gamma_ev": 5.97, "failures": [], "structure_from_the_learned_potential": {"cubic_cell_side_angstrom": 11.405, "positions_angstrom": {"Ca": [[0.841, 7.246, 7.978], [9.169, 7.527, 5.918], [0.203, 4.242, 6.01], [9.779, 6.898, 11.253], [5.88, 5.528, 4.105], [8.002, 1.514, 8.819], [6.844, 10.509, 4.557], [4.126, 9.223, 9.994]], "O": [[5.193, 11.147, 5.924], [3.815, 9.175, 3.905], [0.889, 10.709, 7.745], [1.964, 0.281, 2.928], [10.905, 8.7, 6.777], [6.631, 8.898, 2.85], [4.965, 1.783, 1.003], [5.518, 9.423, 8.054], [0.565, 1.407, 0.708], [10.094, 5.393, 3.344], [2.269, 0.201, 10.651], [11.331, 9.092, 2.108], [5.402, 2.988, 4.34], [7.513, 6.977, 4.483], [3.486, 7.223, 5.637], [8.292, 10.868, 10.343], [4.071, 10.478, 0.864], [8.731, 5.58, 9.474], [6.604, 6.989, 7.522], [10.076, 1.675, 9.833], [9.139, 8.821, 3.665], [6.084, 0.618, 8.317], [2.756, 2.738, 0.109], [4.694, 7.366, 11.284], [6.425, 4.606, 8.771], [8.829, 1.974, 6.46], [7.954, 1.014, 3.784], [1.446, 8.022, 4.093], [2.467, 9.689, 5.974], [10.185, 11.231, 2.983], [10.146, 8.889, 10.362], [0.584, 6.546, 2.04], [11.045, 2.232, 4.926], [10.416, 11.22, 5.911], [11.184, 6.196, 9.61], [1.025, 4.487, 3.914], [1.144, 2.46, 9.612], [7.936, 3.233, 10.449], [6.77, 5.687, 11.159], [8.353, 6.887, 2.024], [4.508, 5.444, 7.223], [3.562, 11.047, 7.974], [7.556, 9.172, 6.338], [6.823, 4.694, 6.147], [2.486, 8.727, 8.538], [2.322, 8.521, 1.593], [5.152, 0.086, 3.044], [11.322, 1.777, 7.38], [3.671, 4.798, 4.834], [10.218, 5.922, 7.135], [8.669, 0.948, 1.138], [0.301, 3.983, 1.521], [7.923, 8.697, 8.93], [10.582, 3.853, 8.52], [9.216, 4.848, 0.916], [5.37, 6.377, 2.081], [7.672, 4.405, 3.189], [6.485, 11.002, 0.779], [3.475, 3.389, 2.547], [8.848, 9.774, 1.289], [9.971, 2.43, 2.59], [4.619, 4.493, 0.416], [1.857, 5.509, 6.8], [2.818, 2.198, 4.736], [9.69, 10.582, 8.27]], "Si": [[7.797, 7.867, 3.21], [10.838, 10.245, 7.15], [1.122, 7.979, 2.495], [9.153, 1.09, 2.742], [8.755, 5.284, 2.386], [3.839, 3.293, 4.164], [5.121, 0.219, 1.443], [2.339, 10.03, 7.622], [9.891, 9.717, 2.538], [10.156, 5.408, 8.668], [0.184, 5.079, 2.685], [8.054, 10.976, 0.517], [3.3, 5.679, 6.179], [6.894, 8.592, 7.663], [5.17, 11.026, 7.533], [9.108, 9.681, 9.494], [6.129, 5.42, 7.403], [2.796, 8.474, 4.911], [5.337, 5.975, 0.495], [10.328, 1.435, 6.113], [4.01, 3.12, 1.012], [7.442, 4.691, 10.044], [1.692, 1.672, 10.922], [11.127, 2.357, 8.867]], "Y": [[9.97, 2.86, 0.38], [0.893, 2.29, 3.046], [1.695, 10.69, 1.112], [3.505, 0.077, 4.466], [4.632, 8.501, 1.95], [7.49, 2.952, 4.893]]}}, "structure_relaxed_by_dft": {"cubic_cell_side_angstrom": 11.326, "positions_angstrom": {"Ca": [[0.866, 7.173, 7.922], [8.976, 7.276, 6.187], [0.25, 4.15, 5.831], [9.693, 6.97, 11.217], [5.869, 5.533, 4.079], [7.892, 1.466, 8.776], [6.846, 10.489, 4.593], [3.917, 9.37, 10.022]], "O": [[5.212, 11.182, 5.95], [3.829, 9.163, 3.924], [0.759, 10.707, 7.696], [1.953, 0.272, 2.99], [10.75, 8.599, 6.76], [6.642, 8.822, 2.977], [5.079, 1.839, 1.045], [5.386, 9.394, 8.043], [0.714, 1.315, 0.611], [10.088, 5.294, 3.258], [2.333, 11.251, 10.51], [11.315, 9.015, 2.097], [5.312, 3.085, 4.219], [7.609, 6.862, 4.513], [3.48, 7.243, 5.707], [8.097, 10.734, 10.258], [4.031, 10.519, 0.994], [8.678, 5.57, 9.437], [6.482, 6.924, 7.452], [10.038, 1.419, 9.707], [9.164, 8.817, 3.696], [5.915, 0.642, 8.455], [2.913, 2.529, 11.224], [4.674, 7.403, 11.218], [6.366, 4.567, 8.739], [8.589, 1.877, 6.403], [7.953, 1.028, 3.683], [1.482, 7.906, 4.068], [2.356, 9.669, 5.926], [10.206, 11.21, 2.87], [10.081, 8.899, 10.23], [0.619, 6.488, 1.947], [10.764, 2.238, 4.766], [10.32, 11.182, 5.846], [11.128, 6.28, 9.611], [1.076, 4.392, 3.767], [1.27, 2.088, 9.329], [7.903, 3.194, 10.361], [6.71, 5.651, 11.116], [8.36, 6.876, 2.041], [4.466, 5.288, 7.105], [3.437, 11.069, 7.856], [7.429, 9.093, 6.313], [6.844, 4.647, 6.115], [2.391, 8.732, 8.48], [2.393, 8.443, 1.596], [5.151, 0.187, 3.147], [11.064, 2.101, 7.223], [3.594, 4.89, 4.663], [10.232, 5.557, 7.198], [8.625, 0.93, 1.042], [0.377, 3.94, 1.349], [7.817, 8.562, 8.868], [10.619, 3.777, 9.195], [9.173, 4.853, 0.837], [5.321, 6.365, 2.086], [7.624, 4.384, 3.118], [6.451, 10.841, 0.929], [3.338, 3.286, 2.43], [8.836, 9.671, 1.274], [9.943, 2.465, 2.403], [4.511, 4.517, 0.392], [1.828, 5.452, 6.709], [2.748, 2.275, 4.726], [9.454, 10.511, 8.128]], "Si": [[7.857, 7.827, 3.284], [10.659, 10.165, 7.076], [1.176, 7.886, 2.466], [9.136, 1.128, 2.625], [8.729, 5.246, 2.329], [3.735, 3.35, 4.05], [5.136, 0.287, 1.544], [2.219, 10.031, 7.568], [9.887, 9.671, 2.526], [10.172, 5.292, 8.796], [0.235, 5.003, 2.544], [7.992, 10.858, 0.521], [3.269, 5.656, 6.09], [6.735, 8.534, 7.633], [5.073, 11.011, 7.547], [8.968, 9.612, 9.393], [6.074, 5.334, 7.35], [2.791, 8.452, 4.902], [5.266, 5.987, 0.493], [10.116, 1.47, 6.007], [4.002, 3.082, 0.929], [7.4, 4.669, 10.003], [1.822, 1.448, 10.706], [11.077, 2.235, 8.831]], "Y": [[9.952, 2.884, 0.207], [0.885, 2.235, 2.926], [1.703, 10.59, 1.185], [3.477, 0.153, 4.534], [4.694, 8.52, 1.969], [7.389, 2.922, 4.789]]}}, "run_times": ["melt and quench on the learned potential PET-MAD-S 1.6 (with VASP's single points, to correct its pressure), 6 runs (98 to 103 atoms): 5,369 to 6,405 s each on 4 vCPUs (AMD EPYC).", "r²SCAN+rVV10 relaxation in VASP, 6 runs (98 to 103 atoms): 459 to 944 s each on 16 vCPUs (AMD EPYC, Intel Xeon).", "r²SCAN response to a field in VASP, 4 runs (98 to 103 atoms): 1,515 to 1,819 s each on 16 vCPUs (AMD EPYC, Intel Xeon).", "r²SCAN+rVV10 force constants in VASP, 4 runs (98 to 103 atoms): 532 to 667 s each on 16 vCPUs (AMD EPYC, Intel Xeon).", "r²SCAN+rVV10 elastic constants in VASP, 6 runs (98 to 103 atoms): 644 to 1,297 s each on 16 vCPUs (AMD EPYC, Intel Xeon).", "HSE06 levels in VASP, 4 runs (98 to 103 atoms): 202 to 389 s each on 16 vCPUs (AMD EPYC, Intel Xeon).", "r²SCAN optical spectrum in VASP, 4 runs (98 to 103 atoms): 505 to 735 s each on 16 vCPUs (AMD EPYC).", "r²SCAN response to a field in VASP (again, by damped steps, as the Born charges had missed their sum rule) (103 atoms): 2,616 s on 16 vCPUs (AMD EPYC)."]}